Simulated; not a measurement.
{"formula": "Sc2O2Se", "space_group": "P6_3/mmc", "property": "Bader charges", "method": {"name": "r²SCAN, with Bader's analysis of the density", "program": "our DFT code", "known_error": "In our tests on over 100 crystals, our DFT code's and VASP's mean charges of an element differed by 0.01 e in the median, and by about 0.3 e at most, in perchlorates, where our DFT code's match a calculation with all the electrons."}, "notes": ["A Bader charge is not an oxidation state: in a salt it's usually smaller, and in an alloy it also counts how the atoms share the space.", "Our own script averages the atoms' charges, and gives any maximum of the density on a bond between two like atoms of a non-metal or metalloid to those atoms.", "The remaining notes are on the crystal's structure and ground state.", "The gap in r²SCAN is typically 20 to 30% too narrow, by our tests."], "values": {"mean_charges_e": {"Sc": 2.0, "O": -1.37, "Se": -1.26}, "mean_basin_volumes_Å3": {"Sc": 9.2, "O": 13.3, "Se": 26.7}}, "structure": {"cell": {"a": 3.581, "c": 12.879}, "sites": [["Sc", "4f", "1/3", "2/3", 0.1022], ["O", "4f", "1/3", "2/3", 0.5633], ["Se", "2b", 0, 0, 0.25]], "relaxed_in": "r²SCAN", "starting_structure": "a calculated one, made by putting other elements into a structure from the Materials Project or the Crystallography Open Database and relaxing it with the learned potential PET-OMat"}, "ground_state": {"method": "r²SCAN", "program": "our DFT code", "energy_above_hull_meV_per_atom": 0, "magnetic_order": "none"}, "run_times": {"this_property": ["Our DFT code, r²SCAN single point with Bader charges (10 atoms, 363 k-points): 9 s on 4 vCPUs (AMD EPYC)."]}}